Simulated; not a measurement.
{"material": "amorphous SiO₂/largely crystalline HfO₂ with an oxide layer of 50% Bi and 50% Rb", "family": "dipole layers between amorphous silica and largely crystalline hafnia", "design": {"dopant": "Rb", "codopant": "Bi", "share": 50}, "added_cations_1e14_per_cm2": {"Bi": 3.63, "Rb": 3.63}, "method": "Learned potentials made this structure. NEP89 quenched the two films, and PET-MAD relaxed them, and then, with every mass set to 25 u, melted the middle of the stack at 5000 K, held it at 3200 K for 4.5 ps, cooled it to 1400 K in 9 ps and then to 100 K, and relaxed it. r²SCAN at 500 eV (PAW, Γ point, dipole correction) then relaxed it for up to 12 steps, towards 0.12 eV/Å. Atoms tagged 0 stayed where the potentials put them, and those tagged 2 moved as one body. The undoped stacks' and crystalline oxides' values were calculated beforehand in the DFT code, with the same PAW files. A threshold shift is the vacuum step of a blank, which is the same stack with a layer of HfO₂, less this stack's.", "check_against_measurements": "This method missed its check: for six elements, differences between mean shifts were 0.32 V off, where 0.25 was allowed and predicting no change gives 0.44. That supports a large change's direction, and not its size. The other quantities are unchecked. No measured shift was compared for Bi. No measured shift was compared for Rb.", "limits": "There is no silicon channel, gate metal or fixed charge, and the layer was put at the interface by hand. The potentials have no explicit long-range electrostatics. PET-MAD's energies favour large dipoles more than r²SCAN's do, so it probably exaggerates differences between layers. The slab's free faces can set its gap. The melt's height is fixed by an assumed volume for each oxide, which the added thickness mostly repeats.", "note": "This is one small glass. Its step scatters from glass to glass by 0.6 to 1.2 V, depending on the layer, so only the mean of many is a prediction. A state's shares are as the DFT code divides it among the atoms, and another division would give other shares.", "zero_of_the_shifts": "The blank only adds HfO₂ to HfO₂, which should shift nothing, yet its vacuum step lies 0.26 ± 0.05 V from that of the stack with no layer, for an unknown cause. So the zero of these shifts is unsure by about that much, and those from the blank were mostly more negative than the measured ones.", "threshold_shift_of_all_cells_V": {"mean": -1.422, "standard_error": 0.084, "cells": 125, "mean_from_the_stack_with_no_layer": -1.171}, "r2SCAN": {"vacuum_step_hafnia_less_silica_eV": -0.528, "slab_gap_eV": 3.996, "highest_filled_state_shares": {"O": 0.95, "Si": 0.0, "Hf": 0.04, "Bi": 0.0, "Rb": 0.0}, "lowest_empty_state_shares": {"O": 0.38, "Si": 0.01, "Hf": 0.09, "Bi": 0.41, "Rb": 0.11}, "threshold_shift_V": -1.099, "largest_force_left_eV_per_angstrom": 0.051, "dopants": {"Bi": {"effective_coordination_number": 3.79, "oxygen_bond_angstrom": 2.209, "share_of_its_oxygens_on_Si": 0.25, "share_of_its_oxygens_on_Hf": 0.81}, "Rb": {"effective_coordination_number": 7.08, "oxygen_bond_angstrom": 2.923, "share_of_its_oxygens_on_Si": 0.63, "share_of_its_oxygens_on_Hf": 0.52}}, "Si_O_Si_bridges": 45, "oxygens_on_one_Si": 7, "O_O_bonds": 0}, "structure_from_the_learned_potentials": {"cell_angstrom": [10.5, 10.5, 30.0], "elements": "O O O Si O Si Si Si O O O O O O Si O Si Si O O O O O O Si O Si O O Si Si Si O Si O O O Si Si O O O O O O O O Si O O O Si O Si O O O O O O Si O Si O Si O Si O Si O Si O O O O O O O Hf O O O O O O Hf Hf Hf O Hf O Hf O O Hf O O O O O O O O O O Hf O O Hf O O O O Hf O Hf Hf O O O O Hf O Hf O O Hf O O O Hf Hf O O Hf Hf Hf Hf O Hf Hf O O Hf O Bi O O O Bi Bi Rb O Bi O O O Rb Rb Rb", "tags": "1010001111111110011110001100010101011111001110111010111000000010011100001121121121221222111112221212112112221122111122222121122111112122222122211111111111111111", "positions_angstrom": [[5.74, 9.854, 10.072], [4.009, 0.845, 6.012], [1.697, 1.061, 12.38], [4.506, 9.771, 6.127], [3.148, 3.468, 6.48], [2.521, 4.906, 7.076], [3.18, 5.185, 10.047], [9.195, 2.932, 9.569], [4.281, 10.194, 12.461], [9.839, 6.384, 11.397], [10.193, 2.38, 13.306], [9.61, 0.235, 11.914], [5.439, 7.948, 11.811], [5.769, 8.009, 20.975], [5.204, 3.242, 13.766], [4.399, 2.02, 8.372], [7.486, 9.611, 6.318], [4.258, 2.33, 9.919], [3.386, 2.361, 16.33], [3.437, 1.14, 10.594], [6.951, 10.181, 12.383], [7.993, 0.663, 6.177], [10.472, 0.589, 6.562], [8.596, 8.468, 5.904], [5.603, 9.549, 11.674], [5.959, 4.98, 10.379], [9.773, 7.464, 6.46], [3.448, 8.718, 5.416], [9.188, 4.302, 8.59], [3.345, 1.011, 12.195], [3.411, 1.947, 7.075], [8.655, 7.521, 11.337], [0.634, 7.739, 5.571], [0.128, 1.502, 11.982], [2.069, 1.305, 7.733], [4.045, 2.23, 13.078], [1.352, 7.002, 12.858], [8.5, 9.971, 12.869], [0.925, 6.744, 11.303], [8.1, 3.333, 10.697], [2.666, 6.396, 6.368], [0.243, 10.16, 8.957], [8.976, 8.59, 10.168], [1.667, 5.469, 10.648], [0.846, 8.599, 14.996], [9.349, 5.873, 6.387], [5.765, 2.346, 10.463], [1.017, 7.08, 14.477], [1.037, 8.034, 10.326], [8.902, 1.745, 8.456], [3.465, 3.646, 10.459], [9.834, 4.478, 7.101], [4.032, 6.328, 10.768], [6.539, 3.637, 11.018], [10.431, 2.399, 10.586], [1.863, 9.152, 7.256], [10.144, 7.732, 8.037], [6.03, 9.548, 5.546], [9.42, 3.087, 6.296], [0.948, 4.583, 7.25], [9.185, 1.55, 6.855], [3.348, 5.159, 8.433], [5.694, 6.689, 10.589], [7.209, 9.273, 7.881], [2.166, 7.961, 6.142], [6.386, 3.551, 12.654], [10.367, 8.644, 9.352], [7.337, 6.712, 11.087], [1.078, 0.036, 7.617], [4.611, 9.432, 7.725], [5.838, 8.989, 8.679], [5.655, 7.423, 9.068], [5.372, 0.884, 20.89], [0.586, 7.717, 20.628], [1.64, 4.347, 24.532], [5.971, 10.251, 16.238], [6.872, 6.162, 19.009], [4.079, 0.838, 24.582], [0.748, 5.461, 16.891], [0.258, 4.056, 20.798], [1.675, 2.6, 22.575], [8.621, 8.936, 19.819], [1.639, 0.846, 24.528], [6.891, 7.841, 24.532], [7.931, 1.14, 20.265], [5.516, 4.341, 23.058], [0.268, 4.343, 23.056], [8.184, 6.09, 24.156], [8.12, 3.741, 19.852], [0.024, 9.525, 20.012], [2.266, 6.231, 15.158], [1.743, 9.428, 16.567], [3.536, 10.415, 17.518], [4.081, 4.34, 24.582], [5.516, 0.839, 23.06], [9.329, 0.842, 24.584], [0.475, 9.585, 18.132], [1.677, 9.591, 22.574], [0.181, 0.808, 20.934], [9.332, 4.342, 24.582], [2.572, 9.371, 19.958], [1.581, 7.271, 17.601], [9.648, 2.594, 22.766], [10.404, 2.104, 18.414], [1.848, 4.328, 18.275], [8.183, 9.589, 24.158], [9.653, 9.595, 22.768], [4.4, 2.589, 22.769], [6.938, 9.75, 20.429], [1.042, 0.792, 16.01], [6.926, 6.092, 22.573], [9.651, 6.092, 22.763], [5.448, 4.309, 20.824], [5.114, 1.5, 16.605], [0.639, 3.592, 16.063], [6.447, 2.63, 20.211], [8.182, 2.591, 24.159], [4.401, 9.588, 22.766], [6.927, 9.586, 22.575], [6.891, 4.344, 24.529], [1.641, 7.84, 24.526], [4.994, 8.729, 17.074], [1.677, 6.088, 22.57], [5.249, 6.33, 20.097], [3.208, 5.907, 20.251], [4.401, 6.089, 22.766], [0.265, 0.845, 23.059], [4.289, 7.47, 18.632], [5.732, 2.278, 18.36], [5.912, 2.525, 15.053], [3.862, 0.247, 19.515], [9.675, 2.389, 20.146], [9.333, 7.84, 24.579], [3.466, 8.617, 15.786], [0.268, 7.841, 23.054], [5.519, 7.839, 23.059], [2.932, 6.089, 24.154], [2.931, 2.591, 24.157], [4.081, 7.839, 24.583], [1.71, 2.44, 17.393], [2.932, 9.588, 24.156], [6.925, 2.59, 22.576], [6.888, 0.84, 24.529], [2.314, 7.447, 19.424], [2.745, 1.884, 19.233], [8.795, 5.858, 19.86], [4.612, 4.674, 14.206], [8.787, 10.417, 14.392], [10.29, 6.22, 15.102], [2.426, 3.826, 20.439], [9.728, 1.643, 15.277], [1.965, 3.969, 13.542], [5.664, 9.775, 18.896], [4.282, 6.904, 14.417], [5.716, 7.177, 15.961], [9.589, 5.666, 17.911], [8.743, 8.344, 12.747], [8.601, 8.408, 16.415], [6.894, 4.782, 16.708], [8.733, 4.792, 13.327]]}, "structure_after_r2SCAN": {"cell_angstrom": [10.5, 10.5, 30.0], "elements": "O O O Si O Si Si Si O O O O O O Si O Si Si O O O O O O Si O Si O O Si Si Si O Si O O O Si Si O O O O O O O O Si O O O Si O Si O O O O O O Si O Si O Si O Si O Si O Si O O O O O O O Hf O O O O O O Hf Hf Hf O Hf O Hf O O Hf O O O O O O O O O O Hf O O Hf O O O O Hf O Hf Hf O O O O Hf O Hf O O Hf O O O Hf Hf O O Hf Hf Hf Hf O Hf Hf O O Hf O Bi O O O Bi Bi Rb O Bi O O O Rb Rb Rb", "tags": "1010001111111110011110001100010101011111001110111010111000000010011100001121121121221222111112221212112112221122111122222121122111112122222122211111111111111111", "positions_angstrom": [[5.715, 9.862, 10.052], [4.009, 0.845, 6.012], [1.609, 0.986, 12.308], [4.506, 9.771, 6.127], [3.148, 3.468, 6.48], [2.521, 4.906, 7.076], [3.17, 5.136, 10.034], [9.172, 2.931, 9.556], [4.195, 10.128, 12.394], [9.796, 6.332, 11.297], [10.068, 2.31, 13.221], [9.531, 0.164, 11.824], [5.424, 7.918, 11.745], [5.53, 8.042, 20.565], [5.074, 3.242, 13.598], [4.399, 2.02, 8.372], [7.486, 9.611, 6.318], [4.204, 2.275, 9.916], [3.252, 2.348, 15.933], [3.355, 1.068, 10.515], [6.882, 10.15, 12.359], [7.993, 0.663, 6.177], [10.472, 0.589, 6.562], [8.596, 8.468, 5.904], [5.551, 9.522, 11.64], [5.943, 4.945, 10.125], [9.773, 7.464, 6.46], [3.448, 8.718, 5.416], [9.188, 4.302, 8.59], [3.249, 0.933, 12.116], [3.411, 1.947, 7.075], [8.598, 7.455, 11.292], [0.634, 7.739, 5.571], [0.039, 1.434, 11.931], [2.069, 1.305, 7.733], [3.962, 2.186, 12.925], [1.342, 6.967, 12.704], [8.435, 9.92, 12.811], [0.874, 6.707, 11.181], [8.04, 3.306, 10.65], [2.666, 6.396, 6.368], [0.243, 10.16, 8.957], [8.901, 8.533, 10.122], [1.635, 5.447, 10.531], [0.66, 8.578, 14.724], [9.349, 5.873, 6.387], [5.71, 2.296, 10.457], [0.87, 7.048, 14.278], [0.998, 8.034, 10.274], [8.902, 1.745, 8.456], [3.406, 3.592, 10.448], [9.834, 4.478, 7.101], [4.045, 6.222, 10.823], [6.47, 3.642, 10.887], [10.392, 2.384, 10.563], [1.863, 9.152, 7.256], [10.144, 7.732, 8.037], [6.03, 9.548, 5.546], [9.42, 3.087, 6.296], [0.948, 4.583, 7.25], [9.185, 1.55, 6.855], [3.348, 5.159, 8.433], [5.68, 6.632, 10.538], [7.209, 9.273, 7.881], [2.166, 7.961, 6.142], [6.224, 3.694, 12.505], [10.313, 8.657, 9.341], [7.291, 6.592, 11.111], [1.078, 0.036, 7.617], [4.611, 9.432, 7.725], [5.838, 8.989, 8.679], [5.655, 7.423, 9.068], [5.159, 0.894, 20.488], [0.325, 7.728, 20.278], [1.395, 4.376, 24.115], [5.769, 10.196, 15.853], [6.657, 6.227, 18.61], [3.834, 0.867, 24.165], [0.584, 5.42, 16.594], [0.047, 4.074, 20.374], [1.43, 2.629, 22.158], [8.382, 8.921, 19.445], [1.394, 0.876, 24.112], [6.646, 7.87, 24.116], [7.731, 1.153, 19.84], [5.271, 4.37, 22.642], [0.023, 4.372, 22.64], [7.939, 6.119, 23.74], [7.9, 3.769, 19.465], [-0.221, 9.538, 19.651], [2.076, 6.166, 14.992], [1.547, 9.405, 16.282], [3.331, 10.414, 17.153], [3.836, 4.369, 24.166], [5.271, 0.868, 22.643], [9.084, 0.872, 24.168], [0.195, 9.591, 17.776], [1.432, 9.62, 22.158], [-0.052, 0.846, 20.519], [9.087, 4.371, 24.165], [2.316, 9.378, 19.575], [1.33, 7.273, 17.322], [9.402, 2.623, 22.35], [10.207, 2.12, 17.977], [1.723, 4.305, 17.927], [7.938, 9.618, 23.741], [9.408, 9.624, 22.352], [4.154, 2.618, 22.352], [6.718, 9.771, 20.03], [0.896, 0.786, 15.742], [6.681, 6.121, 22.156], [9.406, 6.121, 22.346], [5.236, 4.33, 20.413], [4.958, 1.444, 16.282], [0.494, 3.567, 15.735], [6.242, 2.644, 19.846], [7.936, 2.62, 23.742], [4.156, 9.618, 22.35], [6.682, 9.615, 22.159], [6.646, 4.373, 24.112], [1.396, 7.869, 24.109], [4.804, 8.683, 16.705], [1.432, 6.117, 22.153], [5.034, 6.352, 19.701], [2.997, 5.89, 19.88], [4.156, 6.118, 22.349], [0.02, 0.874, 22.642], [4.039, 7.489, 18.278], [5.559, 2.278, 17.996], [5.857, 2.507, 14.82], [3.648, 0.208, 19.144], [9.463, 2.414, 19.702], [9.088, 7.869, 24.162], [3.258, 8.556, 15.462], [0.023, 7.87, 22.637], [5.274, 7.868, 22.642], [2.687, 6.118, 23.738], [2.686, 2.62, 23.741], [3.836, 7.868, 24.166], [1.62, 2.414, 17.038], [2.687, 9.617, 23.74], [6.68, 2.619, 22.16], [6.643, 0.869, 24.112], [2.072, 7.437, 19.123], [2.572, 1.865, 18.873], [8.567, 5.886, 19.493], [4.397, 4.613, 14.088], [8.706, 10.377, 14.32], [10.11, 6.203, 14.83], [2.23, 3.827, 20.081], [9.537, 1.658, 15.208], [1.827, 3.915, 13.296], [5.454, 9.78, 18.495], [4.086, 6.827, 14.124], [5.553, 7.135, 15.63], [9.389, 5.62, 17.572], [8.672, 8.291, 12.688], [8.4, 8.271, 16.146], [6.732, 4.722, 16.412], [8.644, 4.678, 13.204]]}, "run_times": ["melt and quench of 2 cells with the learned potential PET-MAD, 64 runs (160 atoms): 1,852 to 6,949 s each on 4 vCPUs (AMD EPYC, Intel Xeon).", "r²SCAN relaxation, 125 runs (160 atoms): 99 to 931 s each on 16 vCPUs (AMD EPYC, Intel Xeon).", "HSE06 single point, 3 runs (160 atoms): 389 to 431 s each on 16 vCPUs (AMD EPYC)."]}